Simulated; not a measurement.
{"property": "segregation of a dopant, solute or vacancy to a planar fault", "host": "Ru", "host_structure": "hcp", "fault": "I1 stacking fault on (0 0 0 1)", "guest": "In on a site of Ru", "series": ["Guests on sites of Ru at the I1 stacking fault on (0 0 0 1) in hcp Ru"], "definition": "A segregation energy is that of the cell with the guest at a site, less that with it at the reference, 10.7 Å from the fault's middle. A negative one means that the fault binds the guest.", "method": "r²SCAN, with plane waves and PAW, in a fixed periodic cell of 132 sites, in which the faults lie 23 Å apart and the guest 9.4 Å from its images. The learned potential PET-MAD, which knows no charge, relaxed 15 starts, with the guest or its neighbours pushed off each site. r²SCAN relaxed every atom, from each ideal site, keeping each start's symmetry. The plane waves faded out smoothly about a cutoff of 450 eV, with Gaussian smearing of 0.2 eV, and energies are taken to zero width. It was relaxed on 4×4×1 k-points, and its energy is on 7×7×2. The DFT code's search for lower electronic states ran on each final structure, on the coarser mesh, and included magnetic ones. PBEsol and RPBE repeated the main sites as single points on r²SCAN's structures, at 360 and 360 eV. The structures were scaled by 0.996 for PBEsol and 1.011 for RPBE, which brings the pure host to that functional's own volume. There is no spin–orbit coupling, and no vibration or temperature. Neighbours are listed out to 3.22 Å, or to 1.22 times the nearest one's distance if that is more.", "known_errors": "No segregation energy has been checked directly. The changes that they imply in an intrinsic fault's energy missed their check against four measured alloys of Cu and Ag, with 5 to 10% of solute: all fell, as measured, but the median error was 75% (8 mJ/m²), and the three of Cu fell too far. Wider or longer cells, or denser k-meshes, moved the energies of ten substitutional solutes in nonmagnetic elemental metals by 0.005 eV (5%) on average, and at most by 0.02. Larger cells weren't tried in compounds. A search with three times the starts and no symmetry changed one of 13 cases drawn at random, none of them an interstitial, by over 0.01 eV. That was Ni in TiN, by 0.06, which can leave its site in several directions. A metal's expansion is an estimate, corrected by the finer mesh's stress and a guessed stiffness, and can differ by 0.05 Å from its relaxed structure's.", "doubts": ["Some of these results are doubtful; see the notes after them."], "segregation_energy_on_the_site_nearest_the_fault's_middle_eV": {"r2SCAN": -0.55, "PBEsol": -0.526, "RPBE": -0.518}, "agreement": "The methods agree on the sign. They span 0.032, or 6% of their mean size.", "sites": [{"height_ang": 0.0, "segregation_energy_eV": {"r2SCAN": -0.55, "PBEsol": -0.526, "RPBE": -0.518}, "r2SCAN": {"without_the_guest": {"stacking": "cubic", "neighbours_ang": "6 Ru at 2.673, 6 Ru at 2.704", "bader_charge_e": -0.01}, "neighbours_ang": "6 Ru at 2.740, 6 Ru at 2.804", "move_off_the_site_ang": 0.0, "bader_charge_e": 0.56, "segregation_on_the_coarser_mesh_eV": -0.554}}, {"height_ang": -2.17, "segregation_energy_eV": {"r2SCAN": -0.374, "PBEsol": -0.356, "RPBE": -0.346}, "r2SCAN": {"without_the_guest": {"stacking": "hexagonal", "neighbours_ang": "3 Ru at 2.622, 3 Ru at 2.673, 6 Ru at 2.704", "bader_charge_e": 0.0}, "neighbours_ang": "3 Ru at 2.744, 3 Ru at 2.751, 6 Ru at 2.760", "move_off_the_site_ang": 0.07, "bader_charge_e": 0.57, "segregation_on_the_coarser_mesh_eV": -0.384}}, {"height_ang": -4.28, "segregation_energy_eV": {"r2SCAN": 0.147}, "r2SCAN": {"without_the_guest": {"stacking": "hexagonal", "neighbours_ang": "3 Ru at 2.622, 3 Ru at 2.643, 6 Ru at 2.704", "bader_charge_e": 0.01}, "neighbours_ang": "6 Ru at 2.717, 6 Ru at 2.757", "move_off_the_site_ang": 0.02, "bader_charge_e": 0.59, "segregation_on_the_coarser_mesh_eV": 0.129}}, {"height_ang": -8.55, "segregation_energy_eV": {"r2SCAN": -0.084}, "r2SCAN": {"without_the_guest": {"stacking": "hexagonal", "neighbours_ang": "3 Ru at 2.641, 3 Ru at 2.649, 6 Ru at 2.704", "bader_charge_e": 0.0}, "neighbours_ang": "4 Ru at 2.725, 2 Ru at 2.729, 6 Ru at 2.762", "move_off_the_site_ang": 0.01, "bader_charge_e": 0.58, "segregation_on_the_coarser_mesh_eV": -0.112}}, {"height_ang": -10.68, "role": "the reference", "stands_at_eV": 0.0, "r2SCAN": {"without_the_guest": {"stacking": "hexagonal", "neighbours_ang": "6 Ru at 2.640, 6 Ru at 2.704", "bader_charge_e": 0.0}, "neighbours_ang": "1 Ru at 2.718, 5 Ru at 2.725, 6 Ru at 2.759", "move_off_the_site_ang": 0.01, "bader_charge_e": 0.58}}], "change_in_the_fault's_energy_for_each_percent_of_those_sites_mJ_per_m2": {"about": "It's an estimate for dilute guests spread at random, with no segregation. One part sums the energies on the 5 atomic planes of Ru nearest the fault, and is uncertain by about 10.6, from the reference alone. The other is from the fault's own stress, as each per cent changes the lattice by +0.143%, taken as alike along all axes.", "r2SCAN": -23.4, "its_parts": {"from_the_sites": -25.4, "from_the_lattice": 2.0}}, "relaxation_volume_at_the_reference_from_the_cell's_pressure_r2SCAN_ang3": 5.8, "clean_fault_r2SCAN": {"energy_mJ_per_m2": 353, "expansion_along_the_normal_ang": 0.04, "volume_for_each_site_ang3": 13.52}, "perfect_crystal_r2SCAN": {"space_group": "P6_3/mmc (194)", "unstrained_cell_to_which_the_indices_refer": {"a_ang": 2.704, "b_ang": 2.704, "c_ang": 4.263, "alpha": 90.0, "beta": 90.0, "gamma": 120.0}, "bulk_modulus_at_fixed_shape_and_sites_GPa": 338}, "structures_r2SCAN": {"about": "The atoms are those nearest the guest, in Å from it, with z along the fault's normal.", "cell_ang": [[8.113, -4.684, 0.0], [0.0, 9.368, 0.0], [-1.352, 0.781, 23.483]], "at_a_height_of_0.0_ang": ["In 0.000 0.000 0.000", "Ru 0.005 1.587 -2.233", "Ru 1.372 0.797 2.233", "Ru -1.372 -0.797 -2.233", "Ru -0.005 -1.587 2.233", "Ru -1.377 0.795 2.232", "Ru 1.377 -0.795 -2.232", "Ru 2.803 0.002 0.002", "Ru 1.400 -2.428 0.002", "Ru -2.803 -0.002 -0.002", "Ru -1.400 2.428 -0.002", "Ru 1.403 2.431 0.000", "Ru -1.403 -2.431 0.000", "Ru 2.692 -1.554 2.168", "Ru -2.692 1.554 -2.168", "Ru -0.003 3.116 2.168", "Ru 2.700 1.555 -2.168", "Ru -2.700 -1.555 2.168", "Ru 0.003 -3.116 -2.168", "Ru 0.006 -0.004 -4.290", "Ru -0.006 0.004 4.290", "Ru 1.346 -3.899 2.183", "Ru -1.346 3.899 -2.183", "Ru 1.356 3.900 -2.181", "Ru 2.700 3.124 2.181", "Ru -2.700 -3.124 -2.181", "Ru -1.356 -3.900 2.181", "Ru 2.709 -3.123 -2.180", "Ru 4.059 -0.784 -2.180", "Ru -4.059 0.784 2.180"], "at_the_reference": ["In 0.000 0.000 0.000", "Ru -1.376 0.794 2.205", "Ru 1.387 0.796 2.205", "Ru 0.004 -1.599 2.205", "Ru 1.374 0.802 -2.212", "Ru -0.007 -1.591 -2.212", "Ru -1.383 0.799 -2.211", "Ru 2.758 -0.004 -0.003", "Ru 1.383 -2.387 -0.003", "Ru 1.374 2.393 -0.004", "Ru -1.385 -2.387 -0.004", "Ru -2.760 -0.005 -0.007", "Ru -1.375 2.393 -0.007", "Ru -2.696 -1.563 2.127", "Ru 0.006 3.116 2.127", "Ru 2.695 -1.556 -2.135", "Ru 2.707 -1.563 2.128", "Ru -2.705 -1.558 -2.135", "Ru -0.003 3.121 -2.135", "Ru 0.005 -0.003 4.264", "Ru -0.009 0.005 -4.264", "Ru -4.053 0.781 2.137", "Ru -2.702 3.119 2.137", "Ru 4.054 0.785 -2.146", "Ru 1.347 -3.904 -2.146", "Ru 1.356 -3.910 2.138", "Ru -2.714 3.128 -2.146", "Ru 4.054 2.341 -0.005", "Ru 0.000 -4.681 -0.005", "Ru -4.055 2.341 -0.004"]}, "notes_on_the_results": {"doubts": ["The two farthest sites differ by 0.084 eV, or 15% of the largest energy near the fault, so the reference is that uncertain."]}, "run_times": ["r²SCAN relaxation of the perfect crystal, in the DFT code (2 atoms): 19 s on 8 vCPUs (AMD EPYC).", "r²SCAN relaxation of a fault, with single points of it and of the perfect crystal, in the DFT code (11 atoms): 214 s on 16 vCPUs (AMD EPYC).", "a search of a guest's sites and forms on the learned potential PET-MAD (132 atoms): 48 s on 16 vCPUs (AMD EPYC).", "r²SCAN runs of the wide cell without a guest, in the DFT code, 2 runs (132 atoms): 146 to 324 s each on 16 vCPUs (AMD EPYC).", "r²SCAN relaxation and single point of a guest at one site, in the DFT code, 5 runs (132 atoms): 2,024 to 2,304 s each on 16 vCPUs (AMD EPYC, Intel Xeon).", "PBEsol search for the perfect crystal's volume, in the DFT code (2 atoms): 7 s on 8 vCPUs (AMD EPYC).", "PBEsol single points on r²SCAN's structures, in the DFT code, 3 runs (132 atoms): 570 to 619 s each on 16 vCPUs (AMD EPYC, Intel Xeon).", "RPBE search for the perfect crystal's volume, in the DFT code (2 atoms): 9 s on 8 vCPUs (AMD EPYC).", "RPBE single points on r²SCAN's structures, in the DFT code, 3 runs (132 atoms): 496 to 845 s each on 16 vCPUs (AMD EPYC, Intel Xeon)."]}